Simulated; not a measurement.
{"formula": "RbPu2Br5", "space_group": "I4/mcm", "property": "magnetic ground state among collinear orders", "method": {"name": "r²SCAN+U (U = 1 eV on Pu)", "program": "dft", "known_error": "Our tests don't give its error for the magnetic order of a compound of Np or Pu, and it can choose the wrong order, or give one to a crystal that really has none."}, "notes": ["The moments are spins alone, and a site's is that within a sphere whose radius is about 0.4 of its atom's shortest bond.", "The values with spin–orbit coupling rest on a further run, with no atom moved and the spins started along c. All the others leave it out. A small change in an actinide's spin doesn't show that the coupling matters little.", "In our tests, r²SCAN+U put plutonium's dihalides, Pu₂Cl₅ and Pu₂Br₅ 40 to 110 meV per atom below mixtures of the metal and the trihalide. That is doubtful, since a study of the phase diagram of Pu and PuCl₃ found no lower chloride (Los Alamos report LADC-5728).", "The moments on plutonium are the spins alone, without the orbital moment, which opposes the spin and is usually as large or larger. The real moments on plutonium, and their order, may be quite different, or they may vanish. With five 5f electrons plutonium's real moment is about 1 μB at most, and with six it is zero, so a larger spin here doesn't mean a larger real moment.", "The ground state's two gaps alone don't show whether spin–orbit coupling has inverted the bands.", "With spin–orbit coupling a gap in r²SCAN+U is usually too narrow, unless the bands are inverted, so it needn't be nearer the real one than the gap without."], "caution": "Some of these results are doubtful; see the notes after them.", "values": {"magnetic_order": "ferromagnetic", "kind_of_order_is_decided_in_this_method": false, "net_moment_μB_per_formula_unit": 12.0, "magnetisation_T": 0.54, "site_moments_μB": {"Pu": 5.57}, "with_spin_orbit": {"sizes_of_spin_moments_μB": {"Pu": 5.4}, "net_spin_moment_μB_per_formula_unit": 11.74}, "without_it_on_the_same_k_points": {"sizes_of_spin_moments_μB": {"Pu": 5.57}, "net_spin_moment_μB_per_formula_unit": 12.0}, "list_of_orders": [{"order": "parallel spins", "energy_meV_per_magnetic_atom": 0}, {"order": "spins opposed in none of the Pu–Pu pairs at 3.56 Å, none at 4.52 Å, none at 6.39 Å and all at 7.75 Å", "energy_meV_per_magnetic_atom": 0.2}, {"order": "spins opposed in none of the Pu–Pu pairs at 3.56 Å, half at 4.52 Å, all at 6.39 Å and half at 7.75 Å", "energy_meV_per_magnetic_atom": 3.5}, {"order": "spins opposed in none of the Pu–Pu pairs at 3.56 Å, all at 4.52 Å, none at 6.39 Å and none at 7.75 Å", "energy_meV_per_magnetic_atom": 4.8}]}, "structure": {"cell": {"a": 8.388, "c": 14.763}, "sites": [["Rb", "4a", 0, 0, 0.25], ["Pu", "8h", 0.1501, 0.6501, 0], ["Br", "4c", 0, 0, 0], ["Br", "16l", 0.1506, 0.6506, 0.3683]], "relaxed_in": "r²SCAN+U (U = 1 eV on Pu)", "starting_structure": "a calculated one from the Alexandria database"}, "ground_state": {"method": "r²SCAN+U", "program": "dft", "energy_above_hull_meV_per_atom": 0}, "notes_on_the_results": {"notes": ["By their coarse meshes of k-points, the list's energies can be several meV off.", "The lowest calculated mixture of competing phases rests on the fitted energy of Pu, with which that metal's compounds can be off by 1 eV for each of its atoms. Alloys and other metal-rich compounds of Pu are left out in r²SCAN+U, and one of them might lower the mixture.", "The magnetic order is undecided, since the lowest states are too close to rank with confidence. One of them has opposed spins and no net moment, and the values are for another. The pairs that Br bridges at over 140° are Pu–Br–Pu at 6.39 Å (180°).", "This is the lowest state found from ten collinear starts. The list's distances and energies, per Pu, are from rougher runs with fewer k-points, on the structure relaxed from parallel spins. With the full k-points, and relaxed only where that promised a gain, the best other state lies 0.2 meV per Pu higher. The gap depends on the order: in r²SCAN+U and on the same k-points, another state, with opposed spins and no net moment, has a gap that is 0.05 eV wider. In the rougher runs, an opposed order at +3.5 meV per Pu has a gap in r²SCAN+U that is 0.20 eV wider than parallel spins'. The list leaves out further states, from +4.9 up.", "The electrons with a U may settle in several states, and this is the lowest that a search found in this cell. A run that starts from free atoms' orbitals, with high parallel spins, ends instead in a metal. That lies 42 meV per atom above the lowest state that a search of the orbitals finds, with both on a starting guess that a learned potential had relaxed and DFT hadn't."]}}